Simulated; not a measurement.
{"formula": "SrLa2Ru", "space_group": "R-3m", "property": "Bader charges", "method": {"name": "r²SCAN, with Bader's analysis of the density", "program": "our DFT code", "known_error": "In our tests on over 100 crystals, our DFT code's and VASP's mean charges of an element differed by 0.01 e in the median, and by about 0.3 e at most, in perchlorates, where our DFT code's match a calculation with all the electrons."}, "notes": ["A Bader charge is not an oxidation state: in a salt it's usually smaller, and in an alloy it also counts how the atoms share the space.", "Our own script averages the atoms' charges, and gives any maximum of the density on a bond between two like atoms of a non-metal or metalloid to those atoms.", "Electrons between the atoms, as in an electride, count as an atom's unless the density has a maximum there."], "values": {"mean_charges_e": {"Sr": 0.15, "La": 0.83, "Ru": -1.81}, "mean_basin_volumes_Å3": {"Sr": 51.0, "La": 35.3, "Ru": 32.6}}, "structure": {"cell": {"a": 4.194, "c": 30.366}, "sites": [["Sr", "3a", 0, 0, 0], ["La", "6c", 0, 0, 0.2153], ["Ru", "3b", 0, 0, 0.5]], "relaxed_in": "r²SCAN", "starting_structure": "a calculated one from the Alexandria database"}, "ground_state": {"method": "r²SCAN", "program": "our DFT code", "energy_above_hull_meV_per_atom": 76, "magnetic_order": "none"}, "run_times": {"this_property": ["Our DFT code, r²SCAN single point with Bader charges (4 atoms, 1,728 k-points): 20 s on 4 vCPUs (Intel Xeon)."]}}